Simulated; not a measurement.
{"property": "capture of carriers at a defect's level", "host": "rock-salt MgO", "formula": "MgO", "space_group": "Fm-3m", "defect": "Hg on a site of Mg", "symbol": "Hg_Mg", "level": "(+2/+1)", "series": ["Capture at the levels of Hg_Mg in rock-salt MgO", "Capture at the (+2/+1) level of Hg_Mg in rock-salt MgO, alone and with a neighbouring defect", "Capture at the (+2/+1) level of defects on a site of Mg in rock-salt MgO", "Capture at the (+2/+1) level of Hg on a cation's site, in several hosts"], "method": "Every value is calculated by DFT, and not measured, in our plane-wave PAW DFT code. Each is under its method's name: the screened hybrid HSE06; DD-r²SCAN, which is r²SCAN with a share of 1/ε∞ = 0.333 of unscreened exact exchange; the middle-range hybrid HISS; or plain r²SCAN, whose gap is too narrow. The cell has 160 sites, on r²SCAN's lattice, with one mean-value k-point and smooth cutoffs centred on 510 eV (HSE06 and HISS) and 540 eV (DD-r²SCAN and r²SCAN). Each charge's start came from a search of many sites, shapes and spins in r²SCAN and HSE06. HSE06 relaxed those starts. To find two states that a downhill path joins, one charge's structure is then given the other charge and relaxed. Each method relaxed both states at those spins, and followed each along the line through the minima, with closed shells kept unpolarised. Lower electronic states were searched for at both minima's structures, and not at the other points. The points take a looser SCF tolerance than the default, which moved a test's energy by under 0.2 meV. Where the carrier leaves its orbital on the defect, the difference of the two curves is extended as a straight line. Levels have Kumagai and Oba's correction (Phys. Rev. B 89, 195205), and count from that method's own band edges. The ions beyond the cell are added, as a second vibration that a point charge displaces, to the relaxation energies, Huang–Rhys factors, light, barriers and cross-sections. Cross-sections follow Alkauskas, Yan and Van de Walle (Phys. Rev. B 90, 075202), on each method's anharmonic curves. All take HSE06's electron–phonon coupling with the bands within 26 meV of the edge, uncorrected for the cell's charge, and a point charge's Sommerfeld factor at HSE06's harmonic mean mass. That analysis is by our own code. There is no spin–orbit coupling, dispersion term, vibrational entropy or narrowing of the gap by vibrations.", "lab_check": {"result": "This kind missed most of the marks that were set before it was compared with measurements. Only its levels passed. The figures are HSE06's, mostly for Si, Ge and GaN, and no gate oxide or silicon nitride was checked.", "levels": "Passed in HSE06 and DD-r²SCAN, and missed in the other two. 55 of 57 were found, and missed by 0.13 eV on average (10% of the gap), and by up to 0.67. DD-r²SCAN's missed by 0.13, HISS's by 0.18 and r²SCAN's by 0.28. Differences within a host missed by 0.14 eV, which is 90% of their mean size, though those over 0.2 eV had the right sign in 93% of pairs. The only three in oxides (Ga₂O₃ and ZnO) were all about 0.4 eV too shallow (34 to 71% of their depth). HSE06's gaps of GaN and AlN are 8% too narrow, and the other hybrids' 5 to 16% too wide. Oxides' gaps may be further off.", "relaxation_energies": "Missed. 20 were too large by 0.17 eV on average (53% of the measured mean), as an offset and not a factor, and the other hybrids' were larger still. In GaN about 0.07 eV of that comes from how the measured ones are defined. Changes within a host were good to 28%, and those over 0.1 eV had the right sign in 96% of pairs. Ten phonon energies were 37% too low, largely as they leave out the ions beyond the cell.", "light": "Missed. All 16 energies were too low, by 0.45 eV on average (17%; DD-r²SCAN's missed by 12% and HISS's by 11%) and by up to 1.3 in ZnO, though changes over 0.2 eV within a host all had the right sign. Ten widths in GaN were within 11% on average, but their order was unreliable.", "cross_sections": "Missed badly. 30 of 44 got a value. The 16 that release under three times their relaxation energy were off by a median factor of 10, and by up to 10⁵. The other 14 were off by a median factor of about 6,000, and by up to 10¹⁰ or more, nearly all too low, as were all 7 at attractive centres.", "barriers": "Missed. The cross-sections' own had a value for only 11, which missed by 0.02 eV on average, or as much as their size. Of the 16 classical barriers on the curves, 8 were under 0.1 eV, and the rest were 0.12 to 2.3 eV. So a high barrier or a small cross-section here doesn't show that the real capture is slow."}, "known_error": "A random sample, of 69 levels of 25 defects, was repeated in HSE06 in a cell about twice as large, at one k-point. In gaps over 2 eV the levels moved by 0.3% of the gap on average, the relaxation energies by 1.5% of their mean and the barriers by 5% of theirs. In narrower gaps those were 1.3%, 7% and 27%, the last mostly in a few cases. Cross-sections typically moved under twofold, but at worst by over 10⁵ (in Ge). By the later, fuller set of those repeats, about one in nine distances between the minima, and one in seven Huang–Rhys factors, moved by 10% or more. Searching 26 crossings in all coordinates changed their barriers by about 20% of their mean, and lowered 5 by over 0.1 eV. In a small cell, VASP's HSE06 repeated 172 sums of the two relaxation energies to 0.3% of their mean in the wider gaps, and to 0.5% in the narrower. In one more it ended in another electronic state, and was 55% higher. A barrier that rests on an extended curve is rough. Searching 47 defects again, with three times the random moves, found a state that was over 0.1 eV lower at 5 of their 154 stable charges (3%), all in oxides.", "definitions": "Q is the mass-weighted distance along the straight line from the higher charge's minimum (x = 0) to the lower's (x = 1). A charge's relaxation energy is its energy at the other's structure above its own minimum. Its phonon energy is from the cell's curvature along Q about that minimum, and its Huang–Rhys factor counts the phonons in its relaxation. A barrier on the curves is the least classical energy at which the two states meet, with the carrier at its band's edge. Tunnelling or a crossing off the line can make a real activation energy far lower, and a repulsive centre's field adds to it. Marcus's is (released − λ)²/4λ, for the mean relaxation energy λ, where the two are within twofold. A capture is inverted if it releases more than the final charge's relaxation energy. Light's energies are vertical ones, between the level and that band's edge. They're given where they lie in the gap and both charges keep the carrier on the defect, and don't show that it glows. A width is at half height, for a Gaussian. It takes one vibration along the line for all those in the cell, and so is narrower than they would give wherever soft and stiff ones both take part. A cross-section is for direct capture by many phonons alone, into one final structure, and is the coefficient over √(3kT/m), with the density-of-states mass. It leaves out capture through excited or hydrogen-like states, other vibrations, Auger capture and light, so a real one can be far larger. The carrier is taken to be in its band, though many oxides trap holes by themselves. A host's atom between the sites, with an empty site beside it, has sometimes just swung aside by about 1 Å, with its bonds whole. A small v is a vacancy.", "notes_with_values_in_HSE06_unless_they_name_another_method": ["Some of these results are doubtful; see the notes after them."], "band_gap_eV": {"HSE06": 6.54, "DD-r²SCAN": 8.62, "HISS": 7.81, "r²SCAN": 5.69}, "level_above_valence_band_eV": {"HSE06": 0.5, "DD-r²SCAN": 1.41, "HISS": 0.92, "r²SCAN": -0.04}, "distance_between_the_minima_u½Å": {"HSE06": 1.2, "DD-r²SCAN": 1.3, "HISS": 1.32, "r²SCAN": 1.04}, "longest_move_of_an_atom_Å": {"HSE06": 0.14, "DD-r²SCAN": 0.16, "HISS": 0.16, "r²SCAN": 0.12}, "part_of_each_relaxation_energy_from_ions_beyond_the_cell_eV": 0.42, "states": [{"charge": 2, "net_spin_μB": 2, "structure_in_HSE06": "One Hg lies on a 6-fold site of Mg, with 6 O at 2.14 Å.", "relaxation_is_a_rough_one_from_an_extended_curve_in": "r²SCAN", "relaxation_energy_eV": {"HSE06": 0.94, "DD-r²SCAN": 1.05, "HISS": 1.06, "r²SCAN": 0.76}, "phonon_energy_meV": {"HSE06": 57, "DD-r²SCAN": 57, "HISS": 57, "r²SCAN": 54}, "Huang_Rhys_factor": {"HSE06": 14.0, "DD-r²SCAN": 16.0, "HISS": 16.0, "r²SCAN": 11.0}}, {"charge": 1, "net_spin_μB": 1, "structure_in_HSE06": "One Hg lies on a 6-fold site of Mg, with 6 O at 2.16 to 2.29 Å.", "relaxation_energy_eV": {"HSE06": 1.06, "DD-r²SCAN": 1.16, "HISS": 1.18, "r²SCAN": 0.89}, "phonon_energy_meV": {"HSE06": 61, "DD-r²SCAN": 61, "HISS": 61, "r²SCAN": 61}, "Huang_Rhys_factor": {"HSE06": 15.0, "DD-r²SCAN": 17.0, "HISS": 17.0, "r²SCAN": 12.0}}], "electron_capture": {"reaction": "Hg_Mg(+2) + e⁻ → Hg_Mg(+1)", "centre": "attractive", "energy_released_eV": {"HSE06": 6.04, "DD-r²SCAN": 7.21, "HISS": 6.89, "r²SCAN": 5.74}, "barrier_rests_on_an_extended_curve_in": "HSE06, DD-r²SCAN, HISS and r²SCAN", "barrier_on_the_curves_eV": {"HSE06": "over 2.5", "DD-r²SCAN": "over 2.5", "HISS": "over 2.5", "r²SCAN": "over 2.5"}, "Marcus's_barrier_eV": {"HSE06": "over 2.5", "DD-r²SCAN": "over 2.5", "HISS": "over 2.5", "r²SCAN": "over 2.5"}, "emitted_light_eV": {"HSE06": 4.98, "DD-r²SCAN": 6.05, "HISS": 5.71, "r²SCAN": 4.85}, "its_width_at_0_K_eV": {"HSE06": 0.66, "DD-r²SCAN": 0.69, "HISS": 0.69}, "absorbed_light_that_frees_the_carrier_eV": {"DD-r²SCAN": 8.26}, "doubts_on_the_cross_section": "In HSE06 the capture releases over three times its relaxation energy, where one vibration gives far too little, and other routes usually take over. An attractive centre often captures much faster through its hydrogen-like states.", "direct_multiphonon_cross_section_at_300_K_cm²": {"HSE06": "under 1e-24", "DD-r²SCAN": "under 1e-24", "HISS": "under 1e-24", "r²SCAN": "under 1e-24"}, "in_HSE06": {"coupling_eV_per_u½Å": 0.21, "coupling_taken_at": "Hg_Mg(+1)", "Sommerfeld_factor_at_300_K": 20.0}}, "hole_capture": {"reaction": "Hg_Mg(+1) + h⁺ → Hg_Mg(+2)", "centre": "repulsive", "energy_released_eV": {"HSE06": 0.5, "DD-r²SCAN": 1.41, "HISS": 0.92, "r²SCAN": -0.04}, "barrier_on_the_curves_eV": {"HSE06": 0.06, "DD-r²SCAN": 0.04, "HISS": 0.01}, "Marcus's_barrier_eV": {"HSE06": 0.06, "DD-r²SCAN": 0.02, "HISS": 0.01, "r²SCAN": 0.23}, "emitted_light_eV": {"DD-r²SCAN": 0.36}, "absorbed_light_that_frees_the_carrier_eV": {"HSE06": 1.56, "DD-r²SCAN": 2.58, "HISS": 2.1, "r²SCAN": 0.84}, "doubts_on_the_cross_section": "The coupling along the line is very weak, as it is where symmetry forbids it, so other vibrations, or a band just past the edge, may carry the capture. The coupling is that of one of several orbitals of nearly the same energy, so the carrier's own may differ. With the coupling at Hg_Mg(+1) instead, HSE06 gives 1.8e-23 cm².", "direct_multiphonon_cross_section_at_300_K_cm²": {"HSE06": 5.3e-22, "DD-r²SCAN": 1.8e-21, "HISS": 2.9e-21, "r²SCAN": "under 1e-24"}, "its_range_among_the_hybrids_in_decades": 0.7, "in_HSE06": {"coupling_eV_per_u½Å": 0.0008, "coupling_taken_at": "Hg_Mg(+2)", "Sommerfeld_factor_at_300_K": 0.0013, "coefficient_at_300_K_cm³_per_s": 4.1e-15, "cross_section_cm²": {"150 K": 6.5e-23, "450 K": 1.5e-21}, "its_activation_energy_near_300_K_eV": 0.07}}, "agreement_between_methods": {"the_level_lies": {"in the gap's lower half": "HSE06, DD-r²SCAN and HISS", "outside the gap": "r²SCAN"}, "the_lower_barrier_on_the_curves_is": {"the hole's": "HSE06, DD-r²SCAN, HISS and r²SCAN"}, "the_electron's_capture_is": {"inverted": "HSE06, DD-r²SCAN, HISS and r²SCAN"}, "the_hole's_capture_is": {"not inverted": "HSE06, HISS and r²SCAN", "inverted": "DD-r²SCAN"}, "range_of_λ_among_the_hybrids_as_percent_of_its_mean": 11}, "atoms_in_HSE06": {"orbital_that_takes_the_carrier": "By Löwdin's projections at x = 0.5 and one k-point, which can make like atoms differ, it has 24% on O3 (mostly p), 24% on O4 (mostly p), 18% on Hg1 (mostly d), 5% on O1 (mostly p) and 5% on O2 (mostly p), and 1% on the half of the atoms that is furthest from the defect.", "bonds_and_near_distances_that_change_most_Å_from_+2_to_+1": ["O4–Mg4 2.140 → 1.990", "Mg3–O3 2.140 → 1.990", "O4–Hg1 2.143 → 2.287", "O3–Hg1 2.143 → 2.287", "O1–O3 3.03 → 3.15", "O2–O4 3.03 → 3.15", "O1–O4 3.03 → 3.14", "O2–O3 3.03 → 3.15", "O4–O5 3.03 → 3.15", "O3–O5 3.03 → 3.15", "O4–O6 3.03 → 3.14", "O3–O6 3.03 → 3.14", "Mg5–O1 2.140 → 2.099", "Mg2–O2 2.140 → 2.099"], "columns": "atom | place at x = 0, in Å from the defect's middle | move to x = 1, in Å | moments at x = 0 and 1, in μB | Bader charges likewise", "nearest_atoms": ["Hg1 | 0.00 0.00 0.00 | 0.00 0.00 0.00 | 0.41 0.24 | 1.32 1.17", "O1 | -2.14 0.00 0.00 | -0.02 0.00 0.00 | 0.23 0.17 | -1.42 -1.47", "O2 | 2.14 0.00 0.00 | 0.02 0.00 0.00 | 0.23 0.17 | -1.42 -1.47", "O3 | 0.00 0.00 2.14 | 0.00 0.00 0.14 | 0.23 -0.02 | -1.42 -1.62", "O4 | 0.00 0.00 -2.14 | 0.00 0.00 -0.14 | 0.23 -0.02 | -1.42 -1.62", "O5 | 0.00 2.15 0.00 | 0.00 0.01 0.00 | 0.23 0.18 | -1.42 -1.47", "O6 | 0.00 -2.14 0.00 | 0.00 -0.01 0.00 | 0.23 0.18 | -1.42 -1.47", "Mg1 | 0.00 2.16 2.16 | 0.00 -0.04 0.01 | 0.00 0.00 | 1.74 1.74", "Mg2 | 4.28 0.00 0.00 | -0.02 0.00 0.00 | 0.01 0.01 | 1.74 1.74", "Mg3 | 0.00 0.00 4.28 | 0.00 0.00 -0.01 | 0.01 0.00 | 1.74 1.74", "Mg4 | 0.00 0.00 -4.28 | 0.00 0.00 0.01 | 0.01 0.00 | 1.74 1.74", "Mg5 | -4.28 0.00 0.00 | 0.02 0.00 0.00 | 0.01 0.01 | 1.74 1.74"]}, "curves_in_HSE06": {"columns": "x | Q in u½Å | the cell's energy in eV above its own minimum, of Hg_Mg(+2) | of Hg_Mg(+1). Brackets mark a point that the curve leaves out, as one charge's electrons are changing their state there or before it, and a dash one that wasn't obtained.", "points": ["-1.99 | -2.39 | 2.633 | –", "-1.51 | -1.81 | 1.424 | –", "-1.02 | -1.22 | 0.617 | –", "-0.51 | -0.61 | 0.149 | (1.103)", "0.00 | 0.00 | 0.000 | 0.636", "0.25 | 0.30 | 0.034 | 0.358", "0.50 | 0.60 | 0.134 | 0.159", "0.75 | 0.90 | 0.297 | 0.040", "1.00 | 1.20 | 0.519 | 0.000", "1.47 | 1.76 | (1.055) | 0.144", "1.95 | 2.34 | (1.565) | 0.610", "2.43 | 2.91 | – | 1.416", "2.91 | 3.49 | – | 2.624"]}, "host_crystal": {"primitive_cell_Å": ["2.1019 -2.1019 0.0000", "-2.1019 0.0000 -2.1019", "2.1019 2.1019 0.0000"], "supercell_matrix": [[1, 4, 5], [-1, -2, 3], [3, -2, -1]], "nearest_image_Å": 12.6, "means_over_directions_in_r²SCAN": {"optical_permittivity": 3.01, "static_permittivity": 9.8, "mean_longitudinal_optical_phonon_meV": 89}, "masses_of_one_band_and_valley_in_HSE06": {"electron": {"density_of_states": 0.36, "harmonic_mean": 0.36}, "hole": {"density_of_states": 2.3, "harmonic_mean": 0.86}}}, "notes_on_the_results": {"notes_with_values_in_HSE06_unless_they_name_another_method": ["In r²SCAN the level lies outside the gap, so one of the two charges would give up its carrier to a band.", "In r²SCAN the carrier changes its orbital on the defect between the minima. The curves keep to one orbital, so barriers beyond that change are less sure."]}, "run_times": ["HSE06 relaxation and search for lower electronic states in our DFT code, 3 runs (160 atoms): 20 to 26 s each on one H100.", "HSE06 in our DFT code: both charges' relaxations, the points of both curves, and the searches for lower electronic states (160 atoms): 233 s on one H100.", "HSE06 relaxation of the perfect supercell, and band edges in the primitive cell, in our DFT code (160 atoms): 14 s on one H200.", "HSE06 electron–phonon couplings with the band edges in our DFT code (160 atoms): 132 s on one H100.", "DD-r²SCAN in our DFT code: both charges' relaxations, the points of both curves, and the searches for lower electronic states (160 atoms): 252 s on one H100.", "DD-r²SCAN relaxation of the perfect supercell, and band edges in the primitive cell, in our DFT code (160 atoms): 20 s on one H200.", "HISS in our DFT code: both charges' relaxations, the points of both curves, and the searches for lower electronic states (160 atoms): 404 s on one H100.", "HISS relaxation of the perfect supercell, and band edges in the primitive cell, in our DFT code (160 atoms): 35 s on one H200.", "r²SCAN in our DFT code: both charges' relaxations, the points of both curves, and the searches for lower electronic states (160 atoms): 786 s on 32 vCPUs (Intel Xeon 6975P-C).", "r²SCAN relaxation of the perfect supercell, and band edges in the primitive cell, in our DFT code (160 atoms): 13 s on 32 vCPUs (AMD EPYC)."]}